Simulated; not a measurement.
{"formula": "VSe2", "space_group": "Cmce", "property": "refractive index and optical absorption", "method": {"name": "r²SCAN+rVV10 by independent particles, moved to HSE06's gap, without excitons, local fields, phonons or spin–orbit coupling", "program": "dft", "known_error": "We have no test on magnets, and in our tests on 54 other crystals with direct gaps over 1.2 eV, it missed the refractive index measured below the gap by 3% on average."}, "notes": ["In a magnet one shift for all transitions is crude, and those within an ion's own shell, which colour many such crystals, are missing. Local fields would lower the index and the absorption most for light polarised perpendicular to its layers. In our tests on four layered semiconductors, that index less the one within the layers was 0.2 to 0.6 too high, so a large birefringence may be half the real one, and a small one many times too small or of the wrong sign.", "HSE06 can open a false gap in a magnetic chalcogenide, pnictide or intermetallic compound of V, Cr, Fe, Co or Ni that is really a metal, or make a real gap far too wide: in one of our tests three times the measured one.", "The onsets share the error of HSE06's gap. In our tests on 44 magnetic insulators of 3d metals, HSE06 missed the measured gap, mostly an edge of absorption, by 0.7 eV on average, and was usually too wide.", "Coordinates of k are in the reciprocal axes of the conventional cell.", "The remaining notes are on the crystal's structure and ground state.", "Without a U, the gap in r²SCAN+rVV10 of a compound with moments on an open d shell can be several times too narrow.", "r²SCAN+rVV10 can choose the wrong magnetic order, or give one to a crystal that really has none."], "caution": "The crystal's structure or ground state is in some doubt; see the notes after the results.", "values": {"refractive_index_at_long_wavelengths": 3.87, "electronic_permittivity": 15.0, "refractive_index_at_589_nm": 4.03, "refractive_index_at_589_nm_by_polarisation": {"along a": 4.25, "along b": 4.25, "along c": 3.57}, "birefringence_at_long_wavelengths": 0.764, "birefringence_at_589_nm": 0.681, "abbe_number": null, "onset_of_direct_absorption_at_1_per_μm_eV": 0.91, "onset_above_band_gap_eV": 0.21, "onset_of_direct_absorption_at_10_per_μm_eV": 1.48, "direct_absorption_at_589_nm_per_μm": 38, "efficiency_of_an_ideal_solar_cell_0.5_μm_thick_by_direct_absorption_percent": 20.3}, "structure": {"cell": {"a": 3.341, "b": 5.77, "c": 25.736}, "sites": [["V", "8f", 0, -0.0004, 0.124], ["Se", "8f", 0, 0.1668, 0.5626], ["Se", "8f", 0, 0.1668, 0.6855]], "relaxed_in": "r²SCAN+rVV10", "starting_structure": "a calculated one from the Alexandria database"}, "ground_state": {"method": "r²SCAN+rVV10", "program": "dft", "energy_above_hull_meV_per_atom": 8, "magnetic_order": "antiferromagnetic", "kind_of_order_is_decided_in_this_method": false}, "notes_on_the_results": {"notes": ["Every transition is moved up by 0.28 eV, which makes the least direct gap 0.91 eV, as in HSE06. The band gap in HSE06 is 0.70 eV, and without phonons nothing is absorbed between the two.", "The transition across r²SCAN+rVV10's least direct gap, at a point near k = (0.67, 0, 0), is weak: its Kane energy 2|p|²/m is 0.60 eV, as a mean over polarisations (0.88 along a, 0.91 along b and 0.00 along c). Several states lie at each end, and the Kane energy is summed over those at one end. No transition at that point up to 3.0 eV higher has a mean Kane energy of 1 eV.", "Some polarisation reaches 1 per μm at 0.91 eV, and at 1.44 eV all of them do, a spread of 0.53 eV. By axis, it is first reached at 0.91 eV along a, 0.91 eV along b and 1.44 eV along c.", "Up to 8 eV, the mean ε₂, smoothed by 0.1 eV, has peaks of 13 at 1.8 eV and 18 at 3.8 eV.", "Light of 589 nm lies above the direct gap, so the index there is the real part of a complex one, which we haven't tested and which can change fast with the wavelength. The mean index doesn't rise from 656 nm to 486, where it is 3.83 and 3.14, so it has no Abbe number.", "Sunlight (AM1.5G) offers 60.5 mA/cm² above the band gap of 0.70 eV, of which a film 500 nm thick on a mirror, with no reflection at its front, absorbs 52.0 by direct transitions. With only the radiative loss of a perfect absorber with that gap, a film's efficiency would be 20.3%.", "The remaining notes are on the crystal's structure and ground state.", "The magnetic order is undecided, since the lowest states are too close to rank with confidence.", "The gap depends on the order: in r²SCAN+rVV10 and on the same k-points, another state, with a net moment of 0.5 μB per formula unit, has a gap that is 0.09 eV narrower."]}, "run_times": {"this_property": ["HSE06 single point with band energies, 2 runs (12 atoms, 36 k-points, bands at 5 k-points, spin-polarised): 81 to 96 s each on 16 vCPUs (AMD EPYC).", "PBEsol+U single point, 2 runs (12 atoms, 21 k-points, spin-polarised): 13 to 18 s each on 4 vCPUs (AMD EPYC).", "PBEsol+U search for the lowest filling of the orbitals (12 atoms, 21 k-points, spin-polarised, light settings): 24 s on 4 vCPUs (AMD EPYC).", "r²SCAN+rVV10 single point with independent-particle optics (12 atoms, 200 k-points, 100-point k-mesh for the optics, 158 bands, k·p interpolation between the k-points, spin-polarised): 81 s on 16 vCPUs (AMD EPYC).", "r²SCAN+rVV10 single point with independent-particle optics (12 atoms, 200 k-points, 1 k-point for the optics, 38 empty bands, spin-polarised): 79 s on 16 vCPUs (AMD EPYC).", "Together these used 94 vCPU-minutes."]}}